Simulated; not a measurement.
{"formula": "BaSrLuBiO6", "space_group": "Pc", "property": "orbital make-up of the electronic states", "method": {"name": "r²SCAN, with Löwdin's projections of the states", "program": "our DFT code", "known_error": "In our tests on 61 crystals, our DFT code and VASP agreed within 0.05 eV on a centre and 1 point on a share nine times in ten, but another choice of orbitals often changes a share by 10 to 60% of itself, and typically moves a centre by 0.1 eV, or by 0.3 for an early metal's d and 0.7 for a metal's p."}, "notes": ["Our DFT code projects the states on free atoms' orbitals, made orthogonal by Löwdin's method, and our own script averages over energy, so counts and shares are approximate.", "A shell's centre is the mean energy of the middle 80% of its filled states, over all its element's atoms, and its marks are the means around their 10% and 90% points. Its count includes its share of the bonds, so a formally empty shell has one too.", "What a shell has below the lowest energy that is counted, as in the 2s bands of N, O and F, is left out, so its count can be short.", "Energies are from the valence-band top, and states are counted down to −12 eV, or −17 for Ba 5p and Bi 6s. A shell may have gaps between its marks, so its centre is a mean and needn't be a level. Weight in a distant band can pull a mark far out, and the centre too.", "The shares of the highest filled and the lowest empty state are means over any states that are degenerate with them. Those within 0.3 eV can differ, since a flatter band nearby can outweigh that state.", "The rest of the states lies in shells that aren't named, such as most elements' outer s, or in no orbital, as between the atoms. Most metals' empty p shells aren't projected on, so their neighbours' counts and shares take in part of that weight.", "The empty d shells of Ba and Sr are projected on for the shares, and not for the counts.", "The d shells of Ba, Sr and Lu are wide enough to take in part of the neighbours' states, so their weight in the filled states can be too high.", "r²SCAN puts Lu's filled 4f levels too high, so their centre is too shallow, and their share of the highest filled states can be too high.", "These states are calculated without spin–orbit coupling, which would split Ba 5p, Bi 6p and Lu 4f.", "The remaining notes are on the crystal's structure and ground state.", "The gap in r²SCAN is typically 20 to 30% too narrow, by our tests."], "values": {"filled_shells": {"Ba 5p": {"electrons_per_atom": 5.9, "centre_eV": -10.33, "lower_mark_eV": -10.5, "upper_mark_eV": -9.3}, "Lu 5d": {"electrons_per_atom": 1.3, "centre_eV": -2.3, "lower_mark_eV": -5.2, "upper_mark_eV": -1.2}, "Lu 4f": {"electrons_per_atom": 14.0, "centre_eV": -1.49, "lower_mark_eV": -1.9, "upper_mark_eV": -0.8}, "Bi 6s": {"electrons_per_atom": 1.0, "centre_eV": -8.42, "lower_mark_eV": -8.6, "upper_mark_eV": -8.3}, "Bi 6p": {"electrons_per_atom": 1.1, "centre_eV": -3.82, "lower_mark_eV": -4.2, "upper_mark_eV": -2.8}, "O 2p": {"electrons_per_atom": 5.1, "centre_eV": -1.6, "lower_mark_eV": -4.0, "upper_mark_eV": -0.4}}, "shares_within_0.3_eV_of_the_valence_band_top_percent": {"O 2p": 81, "Lu 4f": 15, "Ba 5d": 1, "Sr 4d": 1, "the rest": 2}, "shares_within_0.3_eV_of_the_conduction_band_bottom_percent": {"O 2p": 46, "Bi 6s": 28, "Lu 5d": 7, "Sr 4d": 1, "the rest": 18}, "shares_of_the_highest_filled_state_percent": {"O 2p": 81, "Lu 4f": 16, "the rest": 3}, "shares_of_the_lowest_empty_state_percent": {"O 2p": 43, "Bi 6s": 25, "the rest": 31}}, "structure": {"cell": {"a": 5.964, "b": 5.986, "c": 10.312, "beta": 125.24}, "sites": [["Ba", "2a", 0, 0.2384, 0], ["Sr", "2a", 0.4871, 0.2849, 0.4997], ["Lu", "2a", 0.7471, 0.2462, 0.2502], ["Bi", "2a", 0.2463, 0.2474, 0.7489], ["O", "2a", 0.0152, 0.4776, 0.7808], ["O", "2a", 0.0795, 0.03, 0.2902], ["O", "2a", 0.4407, 0.4859, 0.2166], ["O", "2a", 0.484, 0.0387, 0.7081], ["O", "2a", 0.5475, 0.2707, 0.9945], ["O", "2a", 0.922, 0.2407, 0.5051]], "relaxed_in": "r²SCAN", "starting_structure": "a calculated one from the Materials Project"}, "ground_state": {"method": "r²SCAN", "program": "our DFT code", "energy_above_hull_meV_per_atom": 12, "magnetic_order": "none"}, "notes_on_the_results": {"notes": ["The highest energy at which Ba 5p holds most of the states is −10.11 eV, and the next band begins 1.30 eV above that."]}, "run_times": {"this_property": ["Our DFT code, r²SCAN single point with density of states, 2 runs (20 atoms, 75 k-points, 700-point k-mesh for the density of states): 63 s to 3.0 min each on 16 vCPUs.", "Of these, the runs added for the analysis of the shells (methods run: r²SCAN) used 17 vCPU-minutes.", "Of these, the runs added for the analysis of the band edges (methods run: r²SCAN) used 48 vCPU-minutes.", "A calculation may also rest on runs that weren't added for it."]}}